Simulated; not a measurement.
{"formula": "AlTiVO6", "space_group": "P4_2nm", "property": "refractive index and optical absorption", "method": {"name": "r²SCAN by independent particles, moved to HSE06's gap, without excitons, local fields, phonons or spin–orbit coupling", "program": "dft", "known_error": "In our tests on 54 crystals with direct gaps over 1.2 eV, it missed the refractive index measured below the gap by 3% on average, while Abbe numbers were about a quarter too high, and absorption near the edge was often only half the measured."}, "notes": ["The onsets share the error of HSE06's gap. In our tests on 25 oxides of early transition metals to which it gave 2 to 4 eV, HSE06 missed the measured gap, mostly an edge of absorption, by 0.4 eV on average, and was usually too wide.", "The remaining notes are on the crystal's structure and ground state.", "The gap in r²SCAN is typically 20 to 30% too narrow, by our tests."], "values": {"refractive_index_at_long_wavelengths": 2.56, "electronic_permittivity": 6.56, "refractive_index_at_589_nm": 2.8, "refractive_index_at_589_nm_by_polarisation": {"across c": 2.74, "along c": 2.92}, "birefringence_at_long_wavelengths": 0.158, "birefringence_at_589_nm": 0.173, "abbe_number": null, "onset_of_direct_absorption_at_1_per_μm_eV": 2.76, "onset_above_band_gap_eV": 0.36, "onset_of_direct_absorption_at_10_per_μm_eV": 3.06, "direct_absorption_at_589_nm_per_μm": 0, "efficiency_of_an_ideal_solar_cell_0.5_μm_thick_by_direct_absorption_percent": 8.9}, "structure": {"cell": {"a": 4.503, "c": 8.572}, "sites": [["Al", "2a", 0, 0, 0], ["Ti", "2a", 0, 0, 0.3281], ["V", "2a", 0, 0, 0.6637], ["O", "4c", 0.1987, 0.1987, 0.1665], ["O", "4c", 0.1911, 0.1911, 0.8356], ["O", "4c", 0.1971, 0.1971, 0.5141]], "relaxed_in": "r²SCAN", "starting_structure": "a guess, made by putting other elements into a known structure and scaling its cell"}, "ground_state": {"method": "r²SCAN", "program": "dft", "energy_above_hull_meV_per_atom": 76, "magnetic_order": "none"}, "notes_on_the_results": {"notes": ["Every transition is moved up by 0.99 eV, which makes the least direct gap 2.40 eV, as in HSE06. That is also its band gap.", "The transition across r²SCAN's least direct gap, at Γ, is forbidden or nearly so: its Kane energy 2|p|²/m is under 0.01 eV. The first transition at that point whose mean Kane energy is 1 eV or more lies 1.17 eV higher.", "Direct absorption that is under 1 per μm, but can still matter in a thick piece, begins at the least direct gap of 2.40 eV.", "Some polarisation reaches 1 per μm at 2.68 eV, and at 2.79 eV all of them do, a spread of 0.12 eV. By axis, it is first reached at 2.68 eV across c and 2.79 eV along c.", "Up to 9 eV, the mean ε₂, smoothed, has peaks of 12 at 3.7 eV and 6.9 at 5.5 eV.", "The mean index rises by 0.2670 from 656 to 486 nm, for an Abbe number of 6.8, which doesn't count, since the crystal absorbs at or near those wavelengths.", "Sunlight (AM1.5G) offers 7.5 mA/cm² above the band gap of 2.40 eV, of which a film 500 nm thick on a mirror, with no reflection at its front, absorbs 4.6. With only the radiative loss of a perfect absorber with that gap, a film's efficiency would be 8.9%."]}, "run_times": {"this_property": ["HSE06 single point with band energies (18 atoms, 108 k-points, bands at 5 k-points): 40 s on 16 vCPUs (AMD EPYC).", "r²SCAN single point with independent-particle optics, 2 runs (18 atoms, 100 k-points): 22 s (1 k-point for the optics, 43 empty bands) and 4.4 min (64 empty bands) on 4 vCPUs (AMD EPYC).", "Together these used 30 vCPU-minutes."]}}